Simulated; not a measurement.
{"series": "Knocking Al, kicked with any ligands of its own, off a rearranged form of amorphous Al₂O₃ with OH, along the normal, after a modification (6 in the cell, or 5.4 per nm²)", "what_changes": "the modifier, and with it the site", "about": "These values are gathered from the members' own records, and the series may have further members that aren't given here. A pair of members is compared in the methods that have both. The methods disagree on it if two put it in opposite orders, each by more than any stated margin, and it's otherwise too close to tell if one is within that margin. Signs are counted likewise. A percentage is null where the mean size is within the margin. Agreement between methods doesn't show that they're right.", "quantities": [{"quantity": "the least kick that takes it off, in eV", "methods_and_checks": ["Molecular dynamics in r²SCAN in VASP, on few k-points, with each threshold found to within 3%. Where surfaces are compared, each has one site, chosen for its few bonds to the host, and beside a foreign atom if any is. It needn't be the easiest site. A group's atoms all get the same velocity, and the threshold for a recoil of just one of them could be quite different. A sample was searched again in other functionals. Three thresholds in r²SCAN were checked against electron-beam damage. A threshold's largest part is the energy to free an atom, which was checked by 24 elements' cohesive energies, without zero-point or spin–orbit terms. In r²SCAN those are a mean of 0.36 eV (6%) off, and the differences between elements 0.51 eV (25%), of which 94% have the right sign. The three thresholds meet the marks that were set beforehand, and those differences miss theirs, of 20%. Neither check has a surface of this sort, so it's unchecked."], "members": [{"member": "OH replaced by Br: AlBr₂ from atom 90, with 2 bonds to O", "note": "A weaker kick tears the group apart, so this doesn't show how strongly its leading atom is held. Its own record lists doubts.", "r²SCAN": 41.5}, {"member": "OH replaced by Cl: AlCl₂ from atom 88, with 2 bonds to O", "note": "Its own record lists doubts.", "r²SCAN": 23.1}, {"member": "OH replaced by F: AlF from atom 79, with 4 bonds to F and O", "note": "AlF₃ leaves. After a weaker kick it comes back while moving fast sideways, and might then bounce off.", "r²SCAN": 11.8}, {"member": "added HCl: AlCl₃ from atom 84, with 1 bond to O", "note": "Its own record lists doubts.", "r²SCAN": 5.14}, {"member": "added HF: AlF₂ from atom 85, with 3 bonds to F and O", "note": "AlF₃(OH₂) leaves. After a weaker kick it comes back while moving fast sideways, and might then bounce off. Its own record lists doubts.", "r²SCAN": 9.85}]}, {"quantity": "the frozen removal energy, in eV", "methods_and_checks": ["In VASP, on few k-points. The energy to take the kicked atoms far away with every atom frozen, theirs and the slab's, as single points on the r²SCAN structure. The slab and the free atoms are each neutral, and each the lowest that a few starting spins led to. The other methods start from r²SCAN's electronic states, and only rVV10 has long-range dispersion. Nothing relaxes, so it's more than a desorption energy. It can't be measured."], "members": [{"member": "OH replaced by Br: AlBr₂ from atom 90, with 2 bonds to O", "note": "Its own record lists doubts.", "r²SCAN": 7.88, "r²SCAN+rVV10": 8.3, "PBEsol": 7.55, "RPBE": 6.26, "HSE06": 7.81}, {"member": "OH replaced by Cl: AlCl₂ from atom 88, with 2 bonds to O", "note": "Its own record lists doubts.", "r²SCAN": 8.02, "r²SCAN+rVV10": 8.38, "PBEsol": 7.67, "RPBE": 6.51, "HSE06": 7.95}, {"member": "OH replaced by F: AlF from atom 79, with 4 bonds to F and O", "r²SCAN": 12.76, "r²SCAN+rVV10": 12.99, "PBEsol": 12.01, "RPBE": 10.47, "HSE06": 12.84}, {"member": "added HCl: AlCl₃ from atom 84, with 1 bond to O", "note": "Its own record lists doubts.", "r²SCAN": 4.45, "r²SCAN+rVV10": 4.88, "PBEsol": 4.19, "RPBE": 3.1, "HSE06": 4.08}, {"member": "added HF: AlF₂ from atom 85, with 3 bonds to F and O", "note": "Its own record lists doubts.", "r²SCAN": 9.59, "r²SCAN+rVV10": 9.81, "PBEsol": 9.16, "RPBE": 7.87, "HSE06": 9.67}], "agreement": {"margin": 0.1, "all methods": {"on_each_member's_sign": {"agree": 5, "disagree": 0}, "on_each_pair's_order": {"agree": 9, "disagree": 0, "too_close_to_tell": 1}}, "r²SCAN+rVV10 against r²SCAN": {"on_each_member's_sign": {"agree": 5, "disagree": 0}, "on_each_pair's_order": {"agree": 9, "disagree": 0, "too_close_to_tell": 1}, "mean_difference": 0.332, "mean_absolute_difference_as_percent_of_the_mean_size": 3.9, "mean_absolute_difference_in_changes_between_members_as_percent_of_their_mean_size": 3.3}, "PBEsol against r²SCAN": {"on_each_member's_sign": {"agree": 5, "disagree": 0}, "on_each_pair's_order": {"agree": 10, "disagree": 0}, "mean_difference": -0.424, "mean_absolute_difference_as_percent_of_the_mean_size": 5.0, "mean_absolute_difference_in_changes_between_members_as_percent_of_their_mean_size": 5.9}, "RPBE against r²SCAN": {"on_each_member's_sign": {"agree": 5, "disagree": 0}, "on_each_pair's_order": {"agree": 10, "disagree": 0}, "mean_difference": -1.7, "mean_absolute_difference_as_percent_of_the_mean_size": 19.9, "mean_absolute_difference_in_changes_between_members_as_percent_of_their_mean_size": 11.4}, "HSE06 against r²SCAN": {"on_each_member's_sign": {"agree": 5, "disagree": 0}, "on_each_pair's_order": {"agree": 10, "disagree": 0}, "mean_difference": -0.07, "mean_absolute_difference_as_percent_of_the_mean_size": 1.6, "mean_absolute_difference_in_changes_between_members_as_percent_of_their_mean_size": 5.7}}}]}